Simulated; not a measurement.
{"film": "amorphous In–Ga–Zn oxide (In:Ga:Zn = 3:1:1)", "defect": "an oxygen vacancy", "method": "Plane-wave PAW DFT in VASP 6.6.1, with the potentials In_d, Ga_d_GW, Zn, O and H, at 450 eV, in a periodic amorphous cell of about 72 metal atoms, made self-consistent at the one k-point (¼, ¼, ¼). Each run begins with a rough one in PBEsol, which in a charged cell gives a BRMIX warning, as it starts from neutral atoms. Every run is a single point at a structure that r²SCAN relaxed in our DFT code, in a cell that a learned potential had quenched. A defect's structure is a minimum from a search about one site. It needn't be the lowest there, nor its charge the stable one. The cell has one defect for about 100 O, and a uniform background cancels any charge. Its O are matched to the perfect film's by the least movement, which also names any vacant site, and a distance from the defect is from the nearest of that site and its H. r²SCAN and LAK are meta-GGAs, and HSE06 is a screened hybrid. A quadrupole coupling, as NMR sees it, is C_Q = eQV_zz/h, where V_zz is the largest principal value in size of the electric field gradient at the nucleus, with the atoms at rest and no spin. η is that tensor's asymmetry, from 0 to 1, and near 1 the sign of C_Q means little. Q is 2.85783 for ²H, −25.58 for ¹⁷O, 772 for ¹¹⁵In, 107 for ⁷¹Ga and 122 for ⁶⁷Zn, in mb (Pyykkö, Mol. Phys. 116, 1328, 2018), the last good to 8%. The cores are frozen, so their polarisation is left out. The atoms described are any H, any hydroxyl's O, the nearest metal to any H on metal and, where electrons are trapped, the nearby metal or pair of metals whose spheres gain most s electrons in r²SCAN. Beside an H, those must also match the metals that hold the electrons in our DFT code. If that leaves no O or no metal, the most changed one is added, which is that within 4 Å whose 1s level the defect moves most, up or down. In, Ga and Zn count as bonded to O within 2.65, 2.35 and 2.5 Å, and to H within 2.45, 2.2 and 2.25, and H to O within 1.3.", "film's_making": "The film is modelled by 8 cubic, periodic and stoichiometric cells of 168 atoms, with no surface and no hydrogen of their own. A learned potential cooled each from a melt, at 10 K/ps from 1,900 to 700 K, at no pressure. r²SCAN relaxed the cells to zero pressure, though a cube keeps a shear stress of about 1 GPa, and aged them: it put a vacancy (neutral, and +2) or a proton at each O, or a hydride beside each metal atom, relaxed, undid that and relaxed again, and kept any form that was over 0.04 eV lower with no O–O or metal–metal bond. A wider search can still find lower ones. A sputtered or ALD film isn't made so, and its structure may differ.", "known_errors": "Against PySCF's r²SCAN with all electrons in 11 small molecules, the gradients at In, Ga and Zn were on average 10 to 12% too small with the usual potentials, and 2 to 4% with semicore ones, which free the next s and p shells. With either they were about 4% too small at O, and 3% too large at H. In four cells of amorphous InGaZnO₄, semicore potentials raised In's by 10%, Ga's by 9% and Zn's by 4%. No value here is corrected for that. In five defects' cells with the usual potentials, a cutoff of 600 eV or four k-points moved an element's in r²SCAN by under 1% on average. No larger cell was tried, and no second code has repeated a film.", "lab_check": "Against seven measured couplings of Zn, Ga and O in crystalline oxides and hydroxides, r²SCAN's median miss was 20%, which misses our bar of 15%, LAK's 20% and HSE06's 18%. r²SCAN's were 20 to 26% too small at three Ga, 43% at the one Zn, and up to 17% too large at three O. With semicore potentials, which we tried afterwards, its median miss was 18%. We found none at In or H, or in a film.", "series": "Quadrupole couplings: oxygen vacancies in amorphous In–Ga–Zn oxide (In:Ga:Zn = 3:1:1)", "cell": {"name": "cell 6, site 84", "atoms_with_no_defect": "In42 Ga14 Zn14 O98", "side_Å": 13.04, "film's_density_g/cm³": 6.27}, "charge": "0", "metals_about_the_vacant_site_in_the_perfect_film": "In4", "atoms_within_4_Å_of_the_defect_or_described_below,_by_their_numbers_in_this_cell,_xyz_in_Å": "the vacant site: 0.00 0.00 0.00; In 36: -0.12 -0.73 1.61; In 22: -1.62 1.23 -0.46; In 16: 1.77 1.35 -0.98; O 84: -1.23 0.10 -2.24; In 15: -0.13 -1.72 -1.91; O 97: 0.05 2.46 -1.44; O 165: 1.43 -0.06 -2.48; O 115: 1.33 -2.50 -0.68; O 105: 1.98 -0.85 2.37; O 134: -1.91 0.36 2.55; O 101: -1.81 -2.15 1.61; O 131: 2.83 1.69 0.65; O 98: -1.53 3.00 0.86; O 136: -3.52 0.32 -0.09; O 86: -2.08 -2.55 -1.36; O 78: 0.43 2.26 2.96; In 29: 0.02 1.30 -3.54; Ga 43: -0.22 3.91 -0.23", "about_this_form": ["In r²SCAN this form's highest filled level lies 0.3 to 0.7 eV under the conduction edge. "], "nuclei": [{"nucleus": "¹⁷O of atom 84", "is": "the most changed O within 4 Å", "neighbours_(and_how_many_O_each_metal_has)": "Zn at 1.99 Å (4 O), In at 2.15 Å (5 O), In at 2.15 Å (5 O), In at 2.17 Å (6 O)", "from_the_defect_Å": 2.56, "in_the_perfect_film": "Zn at 1.96 Å (4 O), In at 2.13 Å (6 O), In at 2.13 Å (6 O), In at 2.18 Å (6 O)", "moved_from_there_Å": 0.17, "in_the_perfect_film_in_r²SCAN": {"C_Q_MHz": 1.77, "η": 0.51}, "C_Q_MHz": {"r²SCAN": 2.66, "LAK": 2.52, "HSE06": 2.71}, "η": {"r²SCAN": 0.37, "LAK": 0.37, "HSE06": 0.35}}, {"nucleus": "¹¹⁵In of atom 36", "is": "a metal with a share of the trapped electrons", "neighbours": "O at 2.21, 2.23, 2.29 and 2.42 Å; nearest metal In at 3.22 Å", "from_the_defect_Å": 1.77, "in_the_perfect_film": "O at 2.10, 2.12, 2.14, 2.26 and 2.26 Å; nearest metal Ga at 3.19 Å", "moved_from_there_Å": 0.35, "s_electrons_gained_in_r²SCAN": 0.13, "in_the_perfect_film_in_r²SCAN": {"C_Q_MHz": 303, "η": 0.34}, "C_Q_MHz": {"r²SCAN": 229, "LAK": 234, "HSE06": 244}, "η": {"r²SCAN": 0.3, "LAK": 0.17, "HSE06": 0.27}}, {"nucleus": "¹¹⁵In of atom 22", "is": "a metal with a share of the trapped electrons", "neighbours": "O at 2.15, 2.15, 2.21, 2.26 and 2.29 Å; nearest metal Ga at 3.02 Å", "from_the_defect_Å": 2.08, "in_the_perfect_film": "O at 2.13, 2.14, 2.18, 2.20, 2.22 and 2.26 Å; nearest metal Ga at 3.00 Å", "moved_from_there_Å": 0.15, "s_electrons_gained_in_r²SCAN": 0.05, "in_the_perfect_film_in_r²SCAN": {"C_Q_MHz": 130, "η": 0.46}, "C_Q_MHz": {"r²SCAN": 116, "LAK": 105, "HSE06": 116}, "η": {"r²SCAN": 0.34, "LAK": 0.36, "HSE06": 0.36}}], "other_atoms_within_4_Å": {"columns": "the atom (and its neighbours), its distance from the defect in Å, C_Q in MHz in the perfect film in r²SCAN, the same here in r²SCAN, LAK and HSE06, and η here in r²SCAN", "rows": ["In 16 (4 O, was 5 O) 2.43 -278 -320 -317 -341 0.73", "In 15 (5 O, was 6 O) 2.57 -162 -203 -201 -216 0.75", "O 97 (In3Ga) 2.85 -3.15 -2.97 -2.80 -3.14 0.77", "O 165 (In3Ga) 2.87 -2.47 -2.82 -2.67 -2.90 0.16", "O 115 (InGaZn) 2.92 4.81 4.58 4.27 4.82 0.75", "O 105 (In4) 3.20 3.43 2.72 2.60 2.87 0.86", "O 134 (In3Ga) 3.21 -1.28 -1.66 1.61 -1.83 0.99", "O 101 (In2Ga) 3.24 4.58 4.46 4.18 4.69 0.72", "O 131 (In3, was In3Ga) 3.36 2.84 3.27 3.05 3.44 0.89", "O 98 (In3Ga) 3.48 -1.78 1.85 1.80 -1.88 0.99", "O 136 (In4) 3.54 -1.73 -1.88 -1.78 -1.93 0.72", "O 86 (In3Ga) 3.56 2.27 2.53 2.40 2.65 0.30", "O 78 (In3) 3.75 5.35 5.31 4.86 5.64 0.55", "In 29 (6 O) 3.77 -205 -157 -157 -164 0.99", "Ga 43 (4 O) 3.92 23.2 -22.6 -22.5 -23.6 1.00"]}, "run_times": ["r²SCAN ground state, with core levels and field gradients, in VASP, 2 runs (167 to 168 atoms): 829 to 889 s each on 16 vCPUs (AMD EPYC, Intel Xeon).", "LAK ground state, with core levels and field gradients, in VASP (167 atoms): 546 s on 16 vCPUs (AMD EPYC).", "HSE06 ground state, with core levels and field gradients, in VASP (167 atoms): 3,228 s on 16 vCPUs (AMD EPYC)."]}